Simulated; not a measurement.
{"formula": "BaCa5Te6", "space_group": "C2/m", "property": "point defect", "of": {"defect": "La on Ba's site"}, "method": {"name": "r²SCAN+rVV10 supercell at one k-point, searched from several starting structures in PBEsol, corrected for its size, and set against HSE06's band edges", "program": "VASP 6.6.1, with our DFT code for the band edges and the permittivity, and pydefect 0.10.1 for the correction"}, "notes": ["Charges from +1 to −3 were calculated, in a supercell of 48 atoms whose images lie 12.1 Å apart. There, at one mean-value k-point, away from Γ, VASP relaxed 18 defect structures with PBEsol, and then, with r²SCAN+rVV10, the best at each charge that the defect held. A relaxation stops, often at its first step in the second functional, once it is predicted to gain under 4 meV more in the first or 8 meV in the second, and that gain is counted. One that runs out of steps may have up to 50 meV left. The size correction (after Kumagai and Oba) uses a static permittivity of 11.7 to 12.0 by axis.", "Only the nearest neighbours are listed, so longer bonds may be left out.", "The remaining notes are on the crystal's structure and ground state.", "The gap in r²SCAN+rVV10 is typically 20 to 30% too narrow, by our tests.", "With spin–orbit coupling a gap in r²SCAN+rVV10 is usually too narrow, so it needn't be nearer the real one than the gap without."], "caution": "Some of these results are doubtful; see the notes after them.", "structure": {"cell": {"a": 7.926, "b": 13.724, "c": 7.918, "beta": 109.57}, "sites": [["Ba", "2a", 0, 0, 0], ["Ca", "2d", 0, 0.5, 0.5], ["Ca", "4g", 0, 0.3323, 0], ["Ca", "4h", 0, 0.1632, 0.5], ["Te", "4i", 0.2622, 0, 0.7416], ["Te", "8j", 0.2391, 0.3257, 0.7414]], "relaxed_in": "r²SCAN+rVV10", "starting_structure": "a calculated one from the Alexandria database"}, "values": {"host_band_gap_eV": 2.26, "stable_charges": [1, 0], "further_charges_may_be_stable": true, "transition_levels": [{"charges": "+1/0", "above_valence_band_eV": 2.22, "below_conduction_band_eV": 0.04, "kind": "shallow donor"}], "formation_energy_with_fermi_level_at_valence_band_top_eV": {"+1": -2.07, "0": 0.16}, "formation_energy_with_fermi_level_in_mid_gap_eV": -0.94, "growth_for_these_energies": {"favours_the_defect": "most", "chemical_potentials_from_elements_at_0_K_eV": {"La": -0.03, "Ba": -0.57}, "in_equilibrium_with": ["the phases into which the crystal would decompose, in its place", "solid BaTe from the Materials Project", "solid LaTe from the Materials Project"]}}, "ground_state": {"method": "r²SCAN+rVV10", "program": "our DFT code", "energy_above_hull_meV_per_atom": 25, "magnetic_order": "none"}, "notes_on_the_results": {"notes": ["Aligned by the mean electrostatic potential, HSE06's valence-band top lies 0.24 eV below r²SCAN+rVV10's, and its conduction-band bottom 0.18 eV above r²SCAN+rVV10's, whose gap is 1.84 eV with the supercell's settings. These values leave out spin–orbit coupling, which narrows the ground state's gap by 0.26 eV. Unless it is said below, a deep level stays put while those edges move, so its depth changes by that edge's shift.", "The level (+1/0) is shallow: no deeper state of its electron was found by a search that began in PBEsol, and a hydrogen-like model with a calculated band mass of 0.37 free-electron masses binds it by roughly 0.036 eV.", "At a charge of +1, it has 6 Te at 3.22 Å, where Ba had 6 Te at 3.37 Å.", "These energies put the crystal 25 meV per atom above its competing phases of other formulas, which is within the functional's error, so it is taken as level with them, which narrows the chemical potentials' range or fixes them.", "Where La has a partly filled d or f shell, its levels are less sure, since r²SCAN misplaces such a shell. At a charge of −1 the extra electrons spread widely from each of the search's usual starting structures that settled in PBEsol, whose conduction band lies too low. So three distorted starting structures were relaxed again at a k-point where that band lies 0.35 eV higher. None gave a settled structure with those electrons localised in the gap. A DX centre isn't ruled out.", "With the Fermi level at the valence-band top, the formation energy is 2.98 eV at a charge of −1, 5.86 eV at −2 and 8.98 eV at −3. By these runs those charges are never stable, and in a larger cell the defect may not keep them.", "With the Fermi level less than 2.07 eV above the valence-band top its energy is below zero, so it would form until it had pushed the Fermi level back."], "on_the_method": {"known_error": "Twenty donors' levels were 0.15 eV from measured ones on average, but the seven deeper than 0.1 eV were 0.4 off and the worst 1.4; formation energies were 0.5 eV off for Schottky and Frenkel pairs, nearly all in halides, and a like calculation of neutral oxygen vacancies was 0.8 eV off."}}, "run_times": {"this_property": ["Our DFT code, r²SCAN single point, 2 runs (12 atoms): 14 s (3×3×3 k-mesh) and 36 s (96 k-points) on 4 vCPUs (AMD EPYC).", "Our DFT code, r²SCAN single point with band energies, 2 runs (12 atoms, 3×3×3 k-mesh): 14 s (bands at 52 k-points) and 16 s (bands at 80 k-points) on 16 vCPUs (AMD EPYC).", "Our DFT code, r²SCAN single point with band energies (12 atoms, 3×3×3 k-mesh, bands at 26 k-points): 26 s on 4 vCPUs (AMD EPYC).", "Our DFT code, HSE06 single point with band energies, 2 runs (12 atoms, 3×3×3 k-mesh): 2.3 min (bands at 1 k-point) and 3.0 min (bands at 3 k-points) on 16 vCPUs (Intel Xeon).", "Our DFT code, r²SCAN single point with band energies (12 atoms, 60 k-points, bands at 4 k-points): 8 s on 4 vCPUs (AMD EPYC).", "Our DFT code, r²SCAN DFPT Γ-point phonons, permittivity and Born charges with their ground state (12 atoms, 36 k-points, further k-points of its own for the field's response): 2.3 min on 16 vCPUs (Intel Xeon).", "pydefect, finite-size charge corrections, 23 runs: 1 to 3 s each on 4 vCPUs (AMD EPYC), summing to 46 s.", "Its runs, timed or not, include those on the perfect crystal, and any on an element, but not those behind its hull of competing phases."]}}